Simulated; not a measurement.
{"formula": "PrCuIn", "space_group": "P-62m", "property": "electron–phonon coupling and superconductivity", "method": {"name": "Harmonic phonons and their coupling to the electrons by linear response in r²SCAN, without spin–orbit coupling, and then the isotropic Eliashberg equations, with an assumed μ* of 0.13, the conventional value (arXiv:cond-mat/9604124), which we take at the phonons' root mean square energy", "program": "our DFT code", "known_error": "In our tests on 39 superconductors it gave 0.3 to 5.5 times the measured transition temperature, and typically 1.3 times, on 20 its λ was typically 1.5 times the value inferred from experiment, and a few metals that hardly superconduct, or don't, got transitions of up to 12 K, but no crystal in those tests has 4f moments."}, "notes": ["The mesh of phonons stands for a supercell 13 Å wide. The electrons' smearing of 0.4 eV, with which the phonons were calculated, can hide a weak charge-density wave. For the sums over the Fermi surface, the phonons and their coupling were interpolated onto a much denser mesh.", "The 4f moments of Pr, which would break the pairs and could remove any transition, are left out.", "Our own script gets the gap at 0 K, which is Δ and not 2Δ, from the isotropic transition by Mitrović's fit, the coherence length from that gap, and the penetration depth from λ and the plasma energy, as means over directions for a crystal without defects.", "The remaining notes are on the crystal's structure and ground state.", "Pr is calculated as trivalent, with its 4f electrons held in the core, so their moment and levels are left out. Its PAW file is pslibrary's, regenerated with an added f projector that was set by agreement with VASP."], "caution": "Some of these results are doubtful; see the notes after them.", "structure": {"cell": {"a": 7.534, "c": 4.183}, "sites": [["Pr", "3f", 0.4144, 0, 0], ["Cu", "1a", 0, 0, 0], ["Cu", "2d", "1/3", "2/3", 0.5], ["In", "3g", 0.7558, 0, 0.5]], "relaxed_in": "r²SCAN", "starting_structure": "a calculated one from the Materials Project"}, "values": {"electron_phonon_coupling_lambda": 0.43, "lambda_by_the_element_that_moves": {"Pr": 0.18, "Cu": 0.11, "In": 0.14}, "three_lowest_branches_share_of_lambda_percent": 28, "most_strongly_coupled_share_of_the_zone_that_gives_half_of_lambda_percent": 45, "superconducting_temperature_without_4f_moments_K": 0.3, "superconducting_temperature_at_other_mu_star_without_4f_moments_K": {"0.10": 0.64, "0.16": 0.11}, "superconducting_temperature_anisotropic_without_4f_moments_K": 0.39, "superconducting_temperature_by_mcmillans_formula_without_4f_moments_K": 0.35, "superconducting_temperature_by_allen_and_dynes_formula_without_4f_moments_K": 0.35, "superconducting_gap_without_4f_moments_meV": 0.046, "london_penetration_depth_without_4f_moments_nm": 82, "coherence_length_without_4f_moments_nm": 1100, "sommerfeld_coefficient_with_phonon_enhancement_mJ_per_K2_per_mol_of_formula_units": 6.3, "states_of_both_spins_at_fermi_level_per_eV_per_atom": 0.62, "plasma_energy_eV": 2.9, "root_mean_square_fermi_speed_1e6_m_per_s": 0.34, "coupling_weighted_logarithmic_mean_phonon_energy_meV": 10, "coupling_weighted_root_mean_square_phonon_energy_meV": 12, "lambda_times_mean_square_phonon_energy_meV2": 57, "phonon_energy_below_which_half_of_lambda_lies_meV": 10, "highest_phonon_energy_meV": 22}, "ground_state": {"method": "r²SCAN", "program": "our DFT code", "energy_above_hull_meV_per_atom": 0, "magnetic_order_without_4f_moments": "none"}, "notes_on_the_results": {"notes": ["The anisotropic transition temperature is from equations that let the gap vary over the Fermi surface, and follow the density of states away from the Fermi level. At a quarter of that temperature, the middle 90% of the states at the Fermi level have gaps of 0.035 to 0.068 meV, a spread of 60% of their mean. With a transition under 1 K, that spread is unsure, and isn't among the values.", "With an eighth of the points on the mesh for the Fermi surface, λ comes out 1% higher, and the transition within 0.1 K. The full mesh's density of states is within 3% of the converged one. The phonons' own mesh wasn't refined. At q = (0, 0, 0.5) and q = (0.5, 0, 0.5) in the reciprocal axes of the cell that is given, where a distortion would double the primitive cell, the phonons are merely interpolated, so an instability there could be missed."]}, "run_times": {"this_property": ["Our DFT code, r²SCAN single point, 2 runs (9 atoms): 9 s (54 k-points) and 25 s (588 k-points) on 4 vCPUs (AMD EPYC).", "Our DFT code, r²SCAN relaxation (9 atoms, 225 k-points, 2 steps): 17 s on 4 vCPUs (AMD EPYC).", "Our DFT code, r²SCAN DFPT electron–phonon coupling with its ground state, Boltzmann resistivity and Eliashberg equations (9 atoms, 324 k-points, 12-point q-mesh, 6,144-point fine k- and q-mesh): 9.3 min on 60 vCPUs (Intel Xeon).", "Together these used 9.4 vCPU-hours."]}}